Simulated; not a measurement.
{"formula": "Mg3Hg2Se5", "space_group": "I-4m2", "property": "phonon spectrum", "method": {"name": "harmonic phonons by finite displacements in r²SCAN+rVV10", "program": "Our DFT code for the forces and phonopy 4.13 for the interpolation, with our own scripts for the force constants and sums", "known_error": "In our tests of r²SCAN, 11 of 136 crystals with a measured structure had an imaginary mode, and in 7 crystals whose lowest mode was at 20i to 73i cm⁻¹, VASP's lay within 9 cm⁻¹ of it."}, "notes": ["The force constants are from frozen waves at 4 distinct wavevectors, on a superlattice that is at least 8 Å across. One further wave was calculated apart, and the interpolation doesn't use it.", "The LO–TO splitting is from Born charges and ε∞ found by perturbation theory in our DFT code with r²SCAN.", "The optical frequencies at Γ are without the shift of the longitudinal modes.", "The dispersion's lines are in the reciprocal axes of the conventional cell, and run from Γ up to the wave that doubles the primitive cell. A point with * is interpolated, which is least sure for the lowest branches, and can make a real mode imaginary. At ζ = 0 the longitudinal modes have their shift for that direction. On a superlattice under 10 Å across, a low mode with * can be off by half or more, as one was in our test of HfVGe. Here the interpolation may well make the lowest modes too soft.", "A negative frequency is an imaginary one.", "Wavevectors q are in the reciprocal axes of the conventional cell.", "The values leave out spin–orbit coupling.", "The remaining notes are on the crystal's structure and ground state.", "Without spin–orbit coupling, a narrow gap in r²SCAN+rVV10 of a compound of Sb, Te, Hg or Tl can be too wide as well as too narrow."], "caution": "Some of these results are doubtful; see the notes after them.", "values": {"has_imaginary_modes": null, "highest_frequency_cm-1": 329, "optical_frequencies_at_gamma_cm-1": [13, 13, 31, 31, 57, 57, 72, 73, 77, 77, 125, 139, 139, 154, 160, 160, 170, 171, 268, 268, 272, 272, 284, 287, 287, 314, 320], "highest_longitudinal_frequency_at_gamma_cm-1": 329, "frequencies_at_zone_boundary_cm-1": {"q = (1/2, 1/2, 0)": [12, 13, 19, 38, 49, 83, 89, 92, 93, 93, 98, 150, 151, 162, 164, 169, 169, 172, 175, 179, 180, 260, 263, 264, 267, 267, 284, 286, 308, 309], "q = (0, 0, 1)": [13, 13, 17, 17, 29, 29, 31, 47, 54, 54, 78, 78, 90, 122, 139, 139, 160, 160, 161, 171, 177, 268, 268, 272, 272, 287, 287, 313, 320, 329], "q = (1/2, 0, 1/2)": [15, 19, 23, 31, 49, 52, 61, 63, 72, 75, 86, 122, 134, 147, 148, 152, 160, 168, 172, 179, 182, 267, 270, 271, 272, 274, 287, 293, 302, 303]}, "dispersion_cm-1": {"(ζ, 0, 0)": {"ζ = 0": [0, 0, 0, 13, 13, 31, 34, 57, 57, 72, 73, 77, 78, 125, 139, 154, 156, 160, 160, 170, 171, 268, 268, 271, 278, 284, 287, 310, 314, 320], "ζ = 1/2*": [15, 19, 24, 30, 49, 52, 61, 63, 72, 75, 86, 122, 134, 147, 148, 152, 160, 167, 172, 179, 182, 267, 270, 270, 272, 274, 287, 293, 302, 303], "ζ = 1": [13, 13, 17, 17, 29, 29, 31, 47, 54, 54, 78, 78, 90, 122, 139, 139, 160, 160, 161, 171, 177, 268, 268, 272, 272, 287, 287, 313, 320, 329]}, "(ζ, ζ, 0)": {"ζ = 0": [0, 0, 0, 13, 13, 31, 34, 57, 57, 72, 73, 77, 78, 125, 139, 154, 156, 160, 160, 170, 171, 268, 268, 271, 278, 284, 287, 310, 314, 320], "ζ = 1/4*": [-28, 22, 30, 37, 40, 52, 74, 76, 78, 101, 102, 117, 117, 144, 158, 160, 161, 165, 168, 170, 172, 255, 264, 279, 279, 281, 285, 287, 297, 313], "ζ = 1/2": [12, 13, 19, 38, 49, 83, 89, 92, 93, 93, 98, 150, 151, 162, 164, 169, 169, 172, 175, 179, 180, 260, 263, 264, 267, 267, 284, 286, 308, 309]}, "(0, 0, ζ)": {"ζ = 0": [0, 0, 0, 13, 13, 31, 31, 57, 57, 72, 74, 77, 77, 125, 139, 139, 160, 160, 160, 171, 177, 268, 268, 271, 271, 287, 287, 313, 320, 329], "ζ = 1/2*": [11, 11, 14, 14, 18, 30, 30, 56, 56, 58, 77, 77, 85, 123, 139, 139, 160, 160, 160, 171, 177, 268, 268, 271, 271, 287, 287, 313, 320, 329], "ζ = 1": [13, 13, 17, 17, 29, 29, 31, 47, 54, 54, 78, 78, 90, 122, 139, 139, 160, 160, 161, 171, 177, 268, 268, 272, 272, 287, 287, 313, 320, 329]}}, "density_of_states": {"bin_width_cm-1": 20, "percent_of_modes": [4, 9, 6, 8, 8, 3, 4, 10, 16, 0, 0, 0, 2, 13, 9, 6, 0], "percent_imaginary": 2.4}, "mean_frequency_cm-1": null, "zero_point_energy_meV_per_atom": null, "vibrational_entropy_J_per_K_mol_atoms": null, "isochoric_heat_capacity_J_per_K_mol_atoms": null}, "structure": {"cell": {"a": 4.264, "c": 29.909}, "sites": [["Mg", "2a", 0, 0, 0], ["Mg", "4e", 0, 0, 0.4035], ["Hg", "4e", 0, 0, 0.1972], ["Se", "2c", 0, 0.5, 0.25], ["Se", "4f", 0, 0.5, 0.0483], ["Se", "4f", 0, 0.5, 0.6441]], "relaxed_in": "r²SCAN+rVV10", "starting_structure": "a calculated one, made by putting other elements into a structure from the Materials Project or the Crystallography Open Database and relaxing it with the learned potential PET-OMat"}, "ground_state": {"method": "r²SCAN+rVV10", "program": "our DFT code", "energy_above_hull_meV_per_atom": 32, "magnetic_order": "none"}, "notes_on_the_results": {"notes": ["It isn't settled whether any mode is imaginary. Although no mode is imaginary at the wavevectors that were calculated, the interpolation makes 2.4% of the modes between them imaginary, down to 28i cm⁻¹. Calculated directly at q = (1/3, 1/3, 0), where it gave 27i, the lowest mode is 19 cm⁻¹. At its other dips, calculated directly, the lowest mode is 19 cm⁻¹ at q = (1/6, 1/6, 1).", "The zone's boundary is listed only where a wave doubles the cell. The softest mode there has 85% of its kinetic energy on Hg and 15% on Se, and moves the atoms mostly along c. Hg moves furthest.", "The sums over the modes don't count as values, since they need every mode to be real, which is in doubt. With every imaginary mode, which is 2.4% of all, taken as a real one of the same size, the sums over the zone give a mean frequency of 156 cm⁻¹, a zero-point energy of 28.9 meV per atom, and at 298 K an entropy of 40.0 and a heat capacity of 23.4 J/(K·mol of atoms). The lowest gap in the spectrum runs from 182 to 255 cm⁻¹."]}, "run_times": {"this_property": ["Our DFT code, r²SCAN+rVV10 single point, 2 runs (10 atoms): 33 s (200 k-points) and 48 s (240 k-points) on 4 vCPUs (AMD EPYC).", "Our DFT code, r²SCAN+rVV10 single point, 71 runs: from 20 s (10 atoms, 200 k-points) to 5.7 min (60 atoms, 40 k-points) on 16 vCPUs (AMD EPYC), summing to 88 min.", "Our DFT code, r²SCAN DFPT permittivity and Born charges with their ground state (10 atoms, 100 k-points, 675-point k-mesh for the density and further k-points of its own for the field's response): 2.1 min on 16 vCPUs (AMD EPYC).", "phonopy, phonon spectrum and thermal properties from given force constants (10 atoms): 3 s on 4 vCPUs (AMD EPYC).", "phonopy, phonon density of states from given force constants (10 atoms): 2 s on 4 vCPUs (Intel Xeon).", "phonopy, phonon dispersion from given force constants (10 atoms): 1 s on 4 vCPUs (Intel Xeon).", "Together these used 24 vCPU-hours."]}}